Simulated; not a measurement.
{"formula": "ZnNiCr4S8", "space_group": "F-43m", "property": "piezoelectric response", "method": {"name": "r²SCAN, from the Berry phases and stresses of strained cells, the Born charges and the vibrations at Γ, at 0 K, with those charges from Berry phases, and with the electronic permittivity in HSE06, in its magnetic order and averaged over that order's domains", "program": "dft", "known_error": "In our tests of r²SCAN on three crystals like wurtzite, d₃₃ was 2 to 20% from the measured one, and a soft crystal's coefficients, or those whose electrons' and atoms' parts largely cancel, can be much further off; none of those tests was on a magnet."}, "notes": ["Perturbation theory here doesn't take r²SCAN with spin, so the electronic permittivity, on which k² and g rest in part, is HSE06's. In our tests HSE06's electronic permittivity was 5% below the measured one in MnO, and 7 to 25% below PBEsol+U's in four oxides.", "The coefficients are the independent ones of one structural domain, in Voigt's notation, with x along a and y in the plane of a and b. e is for a held strain, and d for a free crystal. Both change sign in the inverted crystal.", "The remaining notes are on the crystal's structure and ground state.", "r²SCAN's large moments can open a gap in a chalcogenide or pnictide of Fe, Co or Ni that is really a metal, as FeSe is, though a real gap may also be over twice as wide.", "r²SCAN can choose the wrong magnetic order, or give one to a crystal that really has none."], "caution": "The crystal's structure or ground state is in some doubt; see the notes after the results.", "values": {"largest_longitudinal_e_C_per_m2": 0.24, "largest_longitudinal_d_pC_per_N": 2.8, "largest_shear_d_pC_per_N": 4.8, "size_of_hydrostatic_d_pC_per_N": 0.0, "largest_longitudinal_g_mV_m_per_N": 27.2, "largest_thickness_coupling_k2_percent": 0.4, "largest_shear_thickness_coupling_k2_percent": 1.0, "largest_clamped_film_e31f_C_per_m2": 0.22, "largest_harvesting_figure_GPa": 0.5, "e_C_per_m2": {"e14": 0.21}, "d_pC_per_N": {"d14": 4.8}, "elastic_constants_GPa": {"C11": 112, "C12": 83.0, "C44": 44.3}}, "structure": {"cell": {"a": 9.935}, "sites": [["Zn", "4a", 0, 0, 0], ["Ni", "4c", 0.25, 0.25, 0.25], ["Cr", "16e", 0.6243, 0.6243, 0.6243], ["S", "16e", 0.3824, 0.3824, 0.3824], ["S", "16e", 0.8654, 0.8654, 0.8654]], "relaxed_in": "r²SCAN", "starting_structure": "a calculated one, made by putting other elements into a structure from the Materials Project or the Crystallography Open Database and relaxing it with the learned potential PET-OMat"}, "ground_state": {"method": "r²SCAN", "program": "dft", "energy_above_hull_meV_per_atom": 3, "magnetic_order": "ferrimagnetic"}, "notes_on_the_results": {"notes": ["The longitudinal e is largest in size along [111], at +0.24 C/m². Of that, +0.15 comes from the electrons with the atoms held, and +0.09 from the atoms' shifts, to which the vibration at 285 cm⁻¹ (87% S, by kinetic energy) gives +0.10.", "A plate's most nearly longitudinal thickness vibration has a coupling k² of up to 0.4%, with the plate's normal along [111]. Along it, the static permittivity with the cell held is 11.4, and the stiffness against stretching is 152 GPa. A shear thickness vibration's k² is up to 1.0%, with the normal along [110]. Its motion is along (x, y, z) = (0.00, 0.00, 1.00), with an e of 0.21 C/m² in size and a stiffness at zero field of 44.3 GPa. The static permittivity along that normal is 11.4.", "In a film that its substrate holds in the plane, the transverse coefficient e₃₁,f, which is the charge on its faces for a stretch in the plane, is up to 0.22 C/m² in size, with the film's normal along [111]. With that normal, e₃₁,f is −0.22 C/m² for any stretch in the plane. Of the −0.22, −0.13 comes from the electrons with the atoms held, and −0.09 from the atoms' shifts, to which the vibration at 285 cm⁻¹ (87% S, by kinetic energy) gives −0.09. The harvesting figure e₃₁,f²/ε is up to 0.50 GPa, with the normal along [111], where the film's relative permittivity is 11.4.", "In size, the largest longitudinal d is 2.8 pC/N, along [111]. The largest voltage coefficient g of a plate with electrodes on its faces, which is d over the free crystal's permittivity, both along its normal, is 27.2 mV m/N, along [111]. The largest shear coefficient of any cut is 4.8 pC/N in size, with the field along [001], and the shear in the plane normal to the field. The crystal isn't polar, so an equal pressure on all sides gives no polarisation.", "A comparison in PBEsol, with a U of 2.8 eV on Cr and 6.2 eV on Ni, on the crystal relaxed again, gave no result. Under a small strain the magnetic atoms' orbitals changed their filling, so the response couldn't be followed. That relaxation, and any run in PBEsol with phonons or Berry phases, count in this record's times, but not in its values.", "The remaining notes are on the crystal's structure and ground state.", "A distortion to a lower symmetry strains the crystal by up to 1.3% and shifts atoms by up to 0.05 Å, which is averaged out in the structure that is given."]}, "run_times": {"this_property": ["r²SCAN finite-difference Γ-point phonons with their ground state (14 atoms, 196 k-points, spin-polarised): 8.6 min on 16 vCPUs (AMD EPYC).", "r²SCAN single point with Berry-phase polarisation, 28 runs (14 atoms, spin-polarised): from 12 s to 69 s (both of those: 6×6×6 k-mesh) on 16 vCPUs (AMD EPYC), summing to 22 min.", "HSE06 single point (14 atoms, 50 k-points, spin-polarised): 51 s on 16 vCPUs (AMD EPYC).", "HSE06 DFPT permittivity and Born charges with their ground state (14 atoms, 50 k-points, further k-points of its own for the field's response, spin-polarised): 5.2 min on 32 vCPUs (AMD EPYC).", "PBEsol+U single point, 3 runs (spin-polarised): from 23 s to 33 s (both of those: 28 atoms, 25 k-points) on 4 vCPUs (AMD EPYC), summing to 85 s.", "PBEsol+U single point, 2 runs (28 atoms, spin-polarised): 24 s (108 k-points) and 29 s (128 k-points) on 16 vCPUs (AMD EPYC).", "PBEsol+U search for the lowest filling of the orbitals (28 atoms, 16 k-points, spin-polarised, light settings): 2.6 min on 4 vCPUs (AMD EPYC).", "PBEsol+U relaxation (28 atoms, 49 k-points, spin-polarised, 5 steps): 30 s on 16 vCPUs (AMD EPYC).", "PBEsol+U single point with band energies (14 atoms, 196 k-points, bands at 66 k-points, spin-polarised): 26 s on 16 vCPUs (AMD EPYC).", "PBEsol+U single point with band energies (14 atoms, 196 k-points, bands at 19 k-points, spin-polarised): 32 s on 4 vCPUs (AMD EPYC).", "PBEsol+U DFPT Γ-point phonons, permittivity and Born charges with their ground state (14 atoms, 98 k-points, 128-point k-mesh for the field's response in a reduced basis, spin-polarised): 15 min on 16 vCPUs (AMD EPYC).", "PBEsol+U single point with Berry-phase polarisation (14 atoms, 7×7×7 k-mesh, spin-polarised): 60 s on 4 vCPUs (AMD EPYC).", "PBEsol+U single point with Berry-phase polarisation, 4 runs (14 atoms, 7×7×7 k-mesh, spin-polarised): 50 to 73 s each on 16 vCPUs (AMD EPYC), summing to 4.0 min.", "Together these used 17 vCPU-hours."]}}